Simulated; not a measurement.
{"formula": "Tl2WO4", "space_group": "P-3m1", "property": "phonon spectrum", "method": {"name": "harmonic phonons by finite displacements in r²SCAN", "program": "Our DFT code for the forces and phonopy 4.13 for the interpolation, with our own scripts for the force constants and sums", "known_error": "In our tests of r²SCAN, 11 of 136 crystals with a measured structure had an imaginary mode, and in 7 crystals whose lowest mode was at 20i to 73i cm⁻¹, VASP's lay within 9 cm⁻¹ of it."}, "notes": ["The force constants are from frozen waves at 4 distinct wavevectors, on a superlattice that is at least 12 Å across.", "The LO–TO splitting is from Born charges and ε∞ found by perturbation theory in our DFT code with r²SCAN.", "The zone's boundary is listed only where a wave doubles the cell.", "The dispersion's lines are in the reciprocal axes of the conventional cell, and run from Γ up to the wave that doubles the primitive cell. A point with * is interpolated, which is least sure for the lowest branches, and can make a real mode imaginary. At ζ = 0 the longitudinal modes have their shift for that direction.", "A negative frequency is an imaginary one.", "The vibrations are calculated without spin–orbit coupling, which can shift them with such heavy atoms.", "The remaining notes are on the crystal's structure and ground state.", "A real form can lie above another if it is made at high pressure or temperature. DFT can also misrank two forms, as r²SCAN puts rutile above anatase, and hcp Co above bcc.", "In a wide-gap oxide of Ti, V, Nb, Ta, Mo or W, the gap in r²SCAN is typically 0 to 15% below the measured edge of absorption, by our tests.", "With spin–orbit coupling a gap in r²SCAN is usually too narrow, so it needn't be nearer the real one than the gap without."], "caution": "Some of these results are doubtful; see the notes after them.", "structure": {"cell": {"a": 6.226, "c": 8.34}, "sites": [["Tl", "1a", 0, 0, 0], ["Tl", "1b", 0, 0, 0.5], ["Tl", "2d", "1/3", "2/3", 0.1805], ["W", "2d", "1/3", "2/3", 0.6826], ["O", "2d", "1/3", "2/3", 0.4683], ["O", "6i", 0.1786, 0.8214, 0.7566]], "relaxed_in": "r²SCAN", "starting_structure": "a calculated one from the Materials Project"}, "values": {"has_imaginary_modes": true, "most_imaginary_frequency_cm-1": -72, "most_imaginary_at": "Γ", "highest_frequency_cm-1": 945, "optical_frequencies_at_gamma_cm-1": [-72, -70, -32, -32, 12, 12, 29, 31, 31, 48, 48, 57, 57, 64, 67, 68, 68, 94, 94, 98, 104, 259, 259, 294, 294, 300, 300, 302, 302, 304, 337, 798, 798, 810, 816, 816, 821, 940, 944], "frequencies_at_zone_boundary_cm-1": {"A": [-71, -71, -22, -22, -10, -10, 19, 19, 34, 34, 38, 48, 48, 48, 52, 55, 55, 79, 79, 80, 80, 80, 99, 129, 264, 264, 291, 291, 300, 300, 301, 301, 304, 339, 803, 803, 810, 810, 811, 894, 943, 945], "L": [-54, -51, -16, 16, 19, 23, 25, 31, 40, 41, 44, 46, 51, 53, 54, 57, 59, 64, 81, 95, 96, 99, 107, 108, 258, 281, 289, 290, 298, 298, 300, 303, 308, 324, 801, 809, 810, 816, 834, 850, 942, 942], "M": [-52, -49, -22, 5, 22, 25, 30, 30, 33, 37, 40, 46, 48, 49, 56, 60, 61, 69, 70, 79, 99, 99, 103, 111, 262, 274, 288, 296, 297, 300, 301, 307, 313, 333, 797, 799, 813, 814, 816, 868, 940, 941]}, "dispersion_cm-1": {"(ζ, 0, 0)": {"ζ = 0": [-72, -70, -32, -26, 0, 0, 0, 12, 12, 29, 31, 43, 48, 48, 57, 64, 67, 67, 68, 94, 94, 94, 98, 104, 259, 265, 294, 294, 300, 302, 302, 302, 304, 337, 798, 810, 815, 815, 821, 863, 940, 944], "ζ = 1/4*": [-61, -60, -25, -11, 14, 16, 21, 25, 26, 31, 34, 41, 48, 52, 54, 60, 63, 70, 80, 86, 88, 94, 103, 107, 260, 275, 291, 291, 297, 299, 301, 302, 313, 335, 797, 805, 812, 814, 820, 866, 941, 942], "ζ = 1/2": [-52, -49, -22, 5, 22, 25, 30, 30, 33, 37, 40, 46, 48, 49, 56, 60, 61, 69, 70, 79, 99, 99, 103, 111, 262, 274, 288, 296, 297, 300, 301, 307, 313, 333, 797, 799, 813, 814, 816, 868, 940, 941]}, "(ζ, ζ, 0)": {"ζ = 0": [-72, -70, -32, -26, 0, 0, 0, 12, 12, 29, 31, 43, 48, 48, 57, 64, 67, 67, 68, 94, 94, 94, 98, 104, 259, 265, 294, 294, 300, 302, 302, 302, 304, 337, 798, 810, 815, 815, 821, 863, 940, 944], "ζ = 1/3*": [-47, -47, -14, 24, 24, 25, 29, 29, 30, 39, 45, 45, 45, 56, 56, 61, 61, 61, 78, 91, 91, 101, 103, 103, 256, 284, 284, 291, 296, 304, 304, 314, 314, 326, 796, 796, 809, 819, 819, 866, 940, 940], "ζ = 1/2": [-52, -49, -22, 5, 22, 25, 30, 30, 33, 37, 40, 46, 48, 49, 56, 60, 61, 69, 70, 79, 99, 99, 103, 111, 262, 274, 288, 296, 297, 300, 301, 307, 313, 333, 797, 799, 813, 814, 816, 868, 940, 941]}, "(0, 0, ζ)": {"ζ = 0": [-72, -70, -32, -32, 0, 0, 0, 12, 12, 31, 31, 47, 48, 48, 57, 57, 64, 68, 68, 69, 94, 94, 104, 135, 259, 259, 294, 294, 300, 300, 302, 302, 317, 337, 798, 798, 810, 815, 815, 894, 942, 944], "ζ = 1/4*": [-72, -70, -27, -27, -6, -6, 15, 15, 23, 33, 33, 46, 46, 49, 57, 57, 57, 71, 71, 76, 89, 89, 102, 132, 261, 261, 293, 293, 300, 300, 301, 301, 310, 338, 800, 800, 810, 813, 813, 894, 942, 945], "ζ = 1/2": [-71, -71, -22, -22, -10, -10, 19, 19, 34, 34, 38, 48, 48, 48, 52, 55, 55, 79, 79, 80, 80, 80, 99, 129, 264, 264, 291, 291, 300, 300, 301, 301, 304, 339, 803, 803, 810, 810, 811, 894, 943, 945]}}, "density_of_states": {"bin_width_cm-1": 50, "percent_of_modes": [23, 21, 5, 0, 0, 13, 11, 0, 0, 0, 0, 0, 0, 0, 0, 2, 10, 2, 5], "percent_imaginary": 7.3}, "mean_frequency_cm-1": null, "zero_point_energy_meV_per_atom": null, "vibrational_entropy_J_per_K_mol_atoms": null, "isochoric_heat_capacity_J_per_K_mol_atoms": null}, "ground_state": {"method": "r²SCAN", "program": "our DFT code", "energy_above_hull_meV_per_atom": 10, "magnetic_order": "none"}, "notes_on_the_results": {"notes": ["There are imaginary modes at 4 of the 4 wavevectors that were calculated. The lowest calculated mode is 72i cm⁻¹ at Γ. It has 100% of its kinetic energy on O, and moves the atoms mostly perpendicular to c. O moves furthest. So the crystal would distort at 0 K, unless zero-point motion prevents it. Heat can make such a structure stable, which harmonic phonons can't show.", "The optical frequencies at Γ are without the shift of the longitudinal modes, which takes none above the highest.", "The sums over the modes don't count as values, since they need every mode to be real. With every imaginary mode, which is 7.3% of all, taken as a real one of the same size, the sums over the zone give a mean frequency of 263 cm⁻¹, a zero-point energy of 48.9 meV per atom, and at 298 K an entropy of 40.8 and a heat capacity of 20.6 J/(K·mol of atoms). The lowest gap in the spectrum runs from 135 to 256 cm⁻¹.", "The remaining notes are on the crystal's structure and ground state.", "The crystal lies 10 meV per atom above another structure of this formula, one built by analogy with a form of Tl₂MoO₄, in space group C2."]}, "run_times": {"this_property": ["Our DFT code, r²SCAN single point, 15 runs (14 atoms, 4×4×4 k-mesh): 16 to 36 s each on 4 vCPUs (AMD EPYC), summing to 6.3 min.", "Our DFT code, r²SCAN single point, 34 runs (28 atoms, 32 k-points): 11 to 21 s each on 16 vCPUs (AMD EPYC), summing to 9.3 min.", "Our DFT code, r²SCAN DFPT permittivity and Born charges with their ground state (14 atoms, 36 k-points, further k-points of its own for the field's response): 12 s on 16 vCPUs (AMD EPYC).", "phonopy, phonon spectrum and thermal properties from given force constants (14 atoms): 3 s on 4 vCPUs (AMD EPYC).", "phonopy, phonon density of states from given force constants (14 atoms): 2 s on 4 vCPUs (AMD EPYC).", "phonopy, phonon dispersion from given force constants (14 atoms): 2 s on 4 vCPUs (AMD EPYC).", "Together these used 3.0 vCPU-hours."]}}